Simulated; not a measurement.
{"material": "amorphous SiO₂/largely crystalline HfO₂ with an oxide layer of 50% Sn and 50% Ti, at 10.9×10¹⁴ cations/cm²", "family": "thinner and thicker dipole layers between amorphous silica and largely crystalline hafnia", "design": {"dopant": "Ti", "codopant": "Sn", "share": 50, "cations": 12}, "added_cations_1e14_per_cm2": {"Sn": 5.44, "Ti": 5.44}, "method": "Learned potentials made this structure. NEP89 quenched the two films, and PET-MAD relaxed them, and then, with every mass set to 25 u, melted the middle of the stack at 5000 K, held it at 3200 K for 4.5 ps, cooled it to 1400 K in 9 ps and then to 100 K, and relaxed it. r²SCAN at 500 eV (PAW, Γ point, dipole correction) then relaxed it for up to 12 steps, towards 0.12 eV/Å. Atoms tagged 0 stayed where the potentials put them, and those tagged 2 moved as one body. The undoped stacks' and crystalline oxides' values were calculated beforehand in the DFT code, with the same PAW files. A threshold shift is the vacuum step of a blank, which is the same stack with a layer of HfO₂, less this stack's. The blank's layer has as many cations as this one. What HSE06 adds to the blank is taken from a blank with eight. No cell was tested for whether bonds still join the silica to the hafnia.", "check_against_measurements": "At this dose the method failed its check. With La, Al and Y, mean shifts from the blank were 0.37 V off, where predicting no shift gives 0.29, though the three came out in the measured order. From the stack with no layer, which wasn't the check's zero, they were 0.20 V off. The measured values were interpolated or scaled from other doses, and the other elements and quantities are unchecked at this one. No measured shift was compared for Sn. Measured with Ti alone, in other stacks: about +0.25 V for 1 nm of its oxide (Maeng et al., Applied Physics Letters 96, 082905, 2010).", "limits": "There is no silicon channel, gate metal or fixed charge, and the layer was put at the interface by hand. The potentials have no explicit long-range electrostatics. PET-MAD's energies favour large dipoles more than r²SCAN's do, so it probably exaggerates differences between layers. The slab's free faces can set its gap. The melt's height is fixed by an assumed volume for each oxide, which the added thickness mostly repeats.", "note": "This is one small glass. Its step scatters from glass to glass by 0.6 to 1.2 V, depending on the layer, so only the mean of many is a prediction. A state's shares are as the DFT code divides it among the atoms, and another division would give other shares.", "zero_of_the_shifts": "The blank only adds HfO₂ to HfO₂, which should shift nothing, yet its vacuum step lies 0.41 ± 0.05 V from that of the stack with no layer, for an unknown cause. So the zero of these shifts is unsure by about that much, and those from the blank were mostly more negative than the measured ones. This layer's mean shift is negative from the blank and positive from the stack with no layer, so the calculation doesn't show which way it moves a threshold.", "threshold_shift_of_all_cells_V": {"mean": -0.137, "standard_error": 0.065, "cells": 120, "mean_from_the_stack_with_no_layer": 0.294}, "r2SCAN": {"vacuum_step_hafnia_less_silica_eV": -1.835, "slab_gap_eV": 3.208, "highest_filled_state_shares": {"O": 0.95, "Si": 0.0, "Hf": 0.04, "Ti": 0.0, "Sn": 0.0}, "lowest_empty_state_shares": {"O": 0.27, "Si": 0.0, "Hf": 0.04, "Ti": 0.62, "Sn": 0.07}, "threshold_shift_V": -0.956, "largest_force_left_eV_per_angstrom": 0.101, "dopants": {"Sn": {"effective_coordination_number": 5.29, "oxygen_bond_angstrom": 2.037, "share_of_its_oxygens_on_Si": 0.07, "share_of_its_oxygens_on_Hf": 0.66}, "Ti": {"effective_coordination_number": 4.27, "oxygen_bond_angstrom": 1.857, "share_of_its_oxygens_on_Si": 0.09, "share_of_its_oxygens_on_Hf": 0.52}}, "Si_O_Si_bridges": 44, "oxygens_on_one_Si": 8, "O_O_bonds": 0}, "structure_from_the_learned_potentials": {"cell_angstrom": [10.5, 10.5, 31.0], "elements": "O O O O O O Si O O O O Si O Si O O O O O O Si Si O O O Si O O Si Si O O Si O O O Si Si O O O Si O Si O Si O O O O O Si Si Si O O Si Si O Si O Si O Si O O O Si O O O Si O Hf Hf O O Hf O Hf Hf O O Hf O O Hf O O O O O Hf Hf Hf O O O O O O Hf O Hf O O O Hf O Hf O Hf Hf Hf O O Hf O O O O O O Hf O O O O O O O O Hf O O O Hf Hf O O Hf Hf O O Ti O O O O Ti O O O O Sn Sn O O O O O O O O O Sn Sn O Ti O O Sn O O Ti Sn Ti O Ti O", "tags": "011100101001001010101011100101000010110010110100011001110010010011011101122211221122222221111111222122221222111221111121211112221121122121222111111111111111111111111111111111111111", "positions_angstrom": [[5.513, 0.102, 5.806], [9.677, 0.761, 10.169], [10.377, 6.508, 12.313], [6.035, 6.726, 10.641], [1.048, 9.253, 6.57], [4.401, 6.578, 8.694], [4.322, 3.342, 9.915], [0.268, 1.223, 5.765], [8.084, 10.326, 12.153], [9.171, 1.807, 7.751], [7.974, 6.078, 5.637], [7.223, 3.418, 13.116], [6.774, 4.021, 6.615], [9.333, 6.546, 8.379], [3.917, 8.644, 20.37], [2.059, 8.61, 8.883], [7.984, 7.415, 12.321], [5.366, 3.629, 8.697], [9.234, 6.551, 9.982], [2.837, 3.448, 9.257], [5.149, 7.644, 9.639], [8.251, 4.642, 6.416], [4.658, 4.479, 11.016], [6.898, 8.875, 19.52], [6.991, 2.139, 12.15], [6.03, 10.327, 8.82], [4.247, 4.987, 6.652], [6.421, 0.308, 10.277], [10.263, 1.562, 8.904], [2.578, 8.848, 10.378], [8.074, 7.434, 7.824], [4.642, 2.486, 6.398], [9.298, 1.867, 6.131], [9.106, 3.44, 5.694], [9.845, 8.811, 11.025], [2.879, 0.58, 6.305], [6.686, 0.576, 11.852], [1.404, 6.283, 11.838], [4.71, 0.629, 8.28], [7.489, 8.835, 5.71], [1.698, 2.465, 11.365], [4.408, 0.924, 6.69], [1.877, 7.716, 11.276], [2.834, 1.317, 11.485], [7.22, 0.104, 7.767], [3.65, 5.922, 13.982], [5.75, 8.758, 8.583], [9.016, 5.047, 7.805], [2.831, 7.26, 6.749], [0.208, 3.07, 9.369], [2.374, 10.389, 10.822], [1.318, 0.357, 6.686], [1.547, 7.996, 7.476], [1.502, 3.564, 10.185], [2.232, 4.639, 17.947], [3.764, 7.262, 14.95], [7.268, 7.373, 6.39], [4.265, 6.544, 7.072], [4.96, 6.061, 13.023], [5.257, 3.793, 7.084], [1.049, 0.831, 8.222], [5.715, 5.511, 11.69], [5.643, 7.14, 6.43], [7.098, 10.354, 6.155], [4.192, 1.933, 10.772], [4.158, 8.536, 10.552], [0.276, 7.023, 7.758], [9.556, 10.334, 11.486], [7.07, 4.729, 12.139], [1.415, 5.078, 10.749], [8.124, 0.929, 5.493], [9.302, 7.324, 11.406], [3.211, 0.018, 18.922], [0.435, 1.919, 25.076], [0.435, 7.174, 25.074], [5.688, 3.072, 25.498], [5.763, 9.855, 21.879], [3.964, 5.535, 18.337], [9.189, 8.324, 25.499], [9.186, 9.759, 23.971], [4.466, 0.75, 17.468], [10.152, 2.152, 20.934], [2.18, 8.322, 25.501], [7.435, 7.176, 25.08], [7.434, 0.67, 23.49], [3.934, 0.67, 23.488], [2.185, 4.508, 23.978], [5.686, 8.323, 25.507], [9.186, 5.882, 25.448], [0.3, 9.995, 19.661], [3.533, 1.987, 21.053], [5.999, 7.112, 21.712], [4.094, 10.346, 14.075], [2.0, 8.846, 19.658], [9.468, 2.945, 19.325], [9.28, 4.915, 21.838], [7.438, 3.396, 23.683], [3.935, 5.921, 23.493], [0.438, 5.913, 23.495], [5.507, 10.438, 12.725], [0.437, 3.387, 23.686], [3.934, 7.172, 25.079], [5.682, 0.632, 25.445], [2.184, 9.757, 23.969], [3.832, 7.426, 17.589], [0.435, 8.637, 23.676], [2.188, 5.88, 25.449], [5.687, 4.512, 23.974], [6.686, 5.819, 19.194], [4.249, 0.201, 20.761], [9.098, 9.741, 21.856], [5.685, 9.76, 23.975], [9.189, 4.51, 23.977], [7.395, 5.41, 21.162], [4.738, 1.22, 15.238], [5.703, 4.413, 21.886], [7.353, 8.63, 21.434], [5.668, 0.708, 19.307], [2.183, 3.069, 25.506], [6.109, 9.988, 17.069], [3.936, 3.395, 23.688], [4.701, 3.77, 19.255], [0.55, 2.01, 18.166], [3.954, 3.848, 21.124], [9.278, 6.365, 17.861], [9.184, 0.629, 25.443], [3.936, 8.644, 23.69], [0.434, 0.663, 23.491], [2.08, 4.52, 21.818], [8.686, 9.146, 17.864], [7.434, 5.922, 23.495], [1.351, 9.178, 17.594], [0.211, 0.393, 21.433], [9.186, 3.071, 25.503], [5.683, 5.881, 25.447], [6.897, 7.215, 17.03], [7.436, 1.926, 25.072], [0.627, 5.754, 21.211], [7.434, 8.644, 23.688], [2.184, 0.627, 25.442], [3.934, 1.922, 25.074], [4.775, 3.248, 15.608], [8.619, 1.126, 18.534], [8.465, 5.916, 15.078], [7.912, 7.333, 18.503], [1.116, 6.966, 19.31], [2.991, 1.064, 13.062], [0.091, 4.621, 19.465], [5.8, 2.325, 17.23], [1.522, 3.117, 17.127], [6.056, 3.516, 14.212], [8.461, 7.115, 20.581], [0.037, 0.298, 12.691], [6.233, 8.466, 14.593], [10.242, 10.473, 17.737], [5.34, 8.137, 16.337], [0.235, 4.106, 16.223], [10.443, 0.6, 15.84], [3.861, 9.583, 16.133], [8.585, 3.372, 14.03], [1.93, 9.364, 14.479], [3.768, 5.822, 20.297], [7.667, 3.592, 19.963], [9.55, 8.756, 14.576], [8.248, 3.759, 17.211], [6.532, 3.899, 18.291], [7.975, 7.632, 14.268], [3.072, 2.28, 16.754], [7.2, 10.36, 18.472], [1.922, 7.375, 21.612], [2.298, 5.96, 13.116], [3.962, 7.208, 21.731], [3.511, 4.587, 14.858], [2.106, 10.098, 21.566], [8.974, 4.299, 15.59], [2.3, 8.202, 16.127], [0.517, 5.913, 17.914], [5.255, 4.841, 16.933], [0.21, 10.082, 14.358], [1.15, 6.658, 16.407]]}, "structure_after_r2SCAN": {"cell_angstrom": [10.5, 10.5, 31.0], "elements": "O O O O O O Si O O O O Si O Si O O O O O O Si Si O O O Si O O Si Si O O Si O O O Si Si O O O Si O Si O Si O O O O O Si Si Si O O Si Si O Si O Si O Si O O O Si O O O Si O Hf Hf O O Hf O Hf Hf O O Hf O O Hf O O O O O Hf Hf Hf O O O O O O Hf O Hf O O O Hf O Hf O Hf Hf Hf O O Hf O O O O O O Hf O O O O O O O O Hf O O O Hf Hf O O Hf Hf O O Ti O O O O Ti O O O O Sn Sn O O O O O O O O O Sn Sn O Ti O O Sn O O Ti Sn Ti O Ti O", "tags": "011100101001001010101011100101000010110010110100011001110010010011011101122211221122222221111111222122221222111221111121211112221121122121222111111111111111111111111111111111111111", "positions_angstrom": [[5.513, 0.102, 5.806], [9.696, 0.745, 10.168], [10.448, 6.493, 12.331], [6.105, 6.713, 10.587], [1.048, 9.253, 6.57], [4.401, 6.578, 8.694], [4.327, 3.34, 9.91], [0.268, 1.223, 5.765], [8.157, 10.319, 12.165], [9.171, 1.807, 7.751], [7.974, 6.078, 5.637], [7.398, 3.416, 13.021], [6.774, 4.021, 6.615], [9.333, 6.546, 8.379], [4.226, 8.64, 20.309], [2.059, 8.61, 8.883], [8.062, 7.377, 12.331], [5.366, 3.629, 8.697], [9.267, 6.531, 9.982], [2.837, 3.448, 9.257], [5.175, 7.631, 9.628], [8.251, 4.642, 6.416], [4.697, 4.471, 11.009], [7.174, 8.864, 19.443], [7.005, 2.108, 12.155], [6.03, 10.327, 8.82], [4.247, 4.987, 6.652], [6.476, 0.306, 10.259], [10.263, 1.562, 8.904], [2.609, 8.83, 10.373], [8.074, 7.434, 7.824], [4.642, 2.486, 6.398], [9.298, 1.867, 6.131], [9.106, 3.44, 5.694], [9.896, 8.787, 11.018], [2.879, 0.58, 6.305], [6.755, 0.543, 11.83], [1.477, 6.269, 11.86], [4.71, 0.629, 8.28], [7.489, 8.835, 5.71], [1.723, 2.438, 11.368], [4.408, 0.924, 6.69], [1.906, 7.704, 11.274], [2.874, 1.306, 11.488], [7.22, 0.104, 7.767], [3.8, 5.874, 13.941], [5.75, 8.758, 8.583], [9.016, 5.047, 7.805], [2.831, 7.26, 6.749], [0.21, 3.062, 9.393], [2.426, 10.369, 10.84], [1.318, 0.357, 6.686], [1.547, 7.996, 7.476], [1.512, 3.546, 10.2], [2.446, 4.597, 17.821], [3.969, 7.176, 14.95], [7.268, 7.373, 6.39], [4.265, 6.544, 7.072], [5.101, 6.03, 12.982], [5.257, 3.793, 7.084], [1.049, 0.831, 8.222], [5.809, 5.484, 11.625], [5.643, 7.14, 6.43], [7.098, 10.354, 6.155], [4.217, 1.929, 10.759], [4.185, 8.503, 10.558], [0.276, 7.023, 7.758], [9.618, 10.31, 11.48], [7.177, 4.686, 12.006], [1.458, 5.053, 10.788], [8.124, 0.929, 5.493], [9.373, 7.296, 11.403], [3.492, -0.012, 18.854], [0.739, 1.916, 24.989], [0.74, 7.171, 24.987], [5.992, 3.07, 25.41], [6.074, 9.855, 21.797], [4.17, 5.491, 18.234], [9.494, 8.321, 25.412], [9.491, 9.756, 23.883], [4.726, 0.742, 17.393], [10.437, 2.13, 20.85], [2.485, 8.319, 25.413], [7.739, 7.173, 24.992], [7.739, 0.667, 23.402], [4.239, 0.667, 23.4], [2.49, 4.506, 23.89], [5.99, 8.321, 25.42], [9.49, 5.879, 25.36], [0.602, 9.991, 19.576], [3.822, 1.981, 20.951], [6.29, 7.096, 21.623], [4.213, 10.354, 14.035], [2.309, 8.836, 19.567], [9.743, 2.922, 19.252], [9.574, 4.9, 21.754], [7.743, 3.393, 23.596], [4.24, 5.918, 23.405], [0.743, 5.91, 23.408], [5.572, 10.355, 12.658], [0.741, 3.384, 23.598], [4.239, 7.169, 24.992], [5.987, 0.629, 25.357], [2.489, 9.754, 23.882], [4.053, 7.427, 17.569], [0.74, 8.634, 23.589], [2.492, 5.877, 25.362], [5.991, 4.51, 23.886], [6.969, 5.811, 19.111], [4.544, 0.19, 20.7], [9.405, 9.722, 21.77], [5.989, 9.758, 23.888], [9.494, 4.508, 23.889], [7.688, 5.387, 21.066], [4.998, 1.212, 15.138], [6.001, 4.391, 21.797], [7.653, 8.619, 21.356], [5.945, 0.702, 19.231], [2.488, 3.066, 25.418], [6.345, 9.957, 17.004], [4.24, 3.392, 23.601], [4.968, 3.77, 19.158], [0.8, 2.013, 18.06], [4.25, 3.834, 21.034], [9.522, 6.351, 17.818], [9.489, 0.626, 25.356], [4.241, 8.641, 23.603], [0.739, 0.66, 23.404], [2.372, 4.507, 21.733], [8.952, 9.14, 17.792], [7.739, 5.92, 23.408], [1.601, 9.152, 17.522], [0.512, 0.379, 21.351], [9.49, 3.069, 25.415], [5.988, 5.879, 25.36], [7.144, 7.214, 16.947], [7.74, 1.923, 24.985], [0.922, 5.736, 21.126], [7.739, 8.641, 23.601], [2.488, 0.624, 25.354], [4.239, 1.919, 24.986], [5.007, 3.23, 15.528], [8.891, 1.114, 18.467], [8.737, 5.843, 15.02], [8.157, 7.323, 18.437], [1.407, 6.941, 19.228], [3.074, 1.083, 13.072], [0.364, 4.603, 19.388], [6.047, 2.325, 17.153], [1.762, 3.077, 16.969], [6.358, 3.613, 14.234], [8.742, 7.104, 20.499], [0.138, 0.26, 12.659], [6.444, 8.408, 14.557], [10.496, 10.451, 17.669], [5.557, 8.118, 16.292], [0.489, 3.995, 15.996], [10.707, 0.57, 15.781], [4.077, 9.564, 16.069], [8.833, 3.346, 13.806], [2.132, 9.299, 14.403], [4.029, 5.806, 20.2], [7.944, 3.595, 19.852], [9.735, 8.726, 14.563], [8.519, 3.723, 17.088], [6.805, 3.915, 18.171], [8.176, 7.566, 14.273], [3.32, 2.22, 16.669], [7.456, 10.356, 18.393], [2.223, 7.366, 21.508], [2.421, 5.978, 13.117], [4.26, 7.182, 21.633], [3.682, 4.506, 14.772], [2.409, 10.092, 21.486], [9.222, 4.192, 15.426], [2.519, 8.162, 16.054], [0.759, 5.906, 17.867], [5.478, 4.847, 16.842], [0.409, 10.032, 14.301], [1.374, 6.618, 16.335]]}, "run_times": ["melt and quench of 2 cells with the learned potential PET-MAD, 64 runs (180 atoms): 2,502 to 6,397 s each on 4 vCPUs (AMD EPYC, Intel Xeon).", "r²SCAN relaxation, 127 runs (180 atoms): 124 to 801 s each on 16 vCPUs (AMD EPYC, Intel Xeon).", "HSE06 single point, 4 runs (180 atoms): 538 to 1,555 s each on 16 vCPUs (AMD EPYC, Intel Xeon)."]}